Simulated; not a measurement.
{"formula": "CoZn5", "space_group": "Cm", "property": "altermagnetism and spin splitting", "method": {"name": "r²SCAN", "program": "dft", "known_error": "Its classing of a given order agreed with a second analysis for all 137 antiferromagnets in our tests, so it is as sure as the calculated order and structure."}, "notes": ["The remaining notes are on the crystal's structure and ground state.", "r²SCAN puts the magnetic metals Cr, Fe and Co too low in energy beside many of their compounds, so one that has been made can seem unstable, most of all where that element is among its competing phases.", "r²SCAN can give a metal moments that are too large, or that the real one lacks, and can choose the wrong order."], "caution": "The crystal's structure or ground state is in some doubt; see the notes after the results.", "values": {"is_altermagnet": false, "largest_spin_moment_within_a_sphere_μB": 1.64}, "structure": {"cell": {"a": 9.754, "b": 2.628, "c": 6.365, "beta": 103.86}, "sites": [["Co", "2a", 0, 0, 0], ["Zn", "2a", 0.0596, 0, 0.6256], ["Zn", "2a", 0.3394, 0, 0.6788], ["Zn", "2a", 0.3964, 0, 0.2768], ["Zn", "2a", 0.6658, 0, 0.3324], ["Zn", "2a", 0.7233, 0, 0.9561]], "relaxed_in": "r²SCAN", "starting_structure": "a calculated one from the Alexandria database"}, "ground_state": {"method": "r²SCAN", "program": "dft", "energy_above_hull_meV_per_atom": 62, "magnetic_order": "antiferromagnetic", "kind_of_order_is_decided_in_this_method": false}, "notes_on_the_results": {"notes": ["In the calculated order, spins are parallel out to 6.27 Å, and opposed in all of the Co–Co pairs at 6.37 Å and in all at 6.89 Å. The real crystal's pattern can be another.", "It isn't an altermagnet, since a translation takes one spin's atoms to the other's, which makes the two spins' bands the same at every k-point. None of the orders that were searched is one.", "The remaining notes are on the crystal's structure and ground state.", "The magnetic order is undecided, since the lowest states are too close to rank with confidence."]}}